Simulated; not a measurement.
{"formula": "Fe2SiO4", "space_group": "Pnma", "property": "relaxed structure and ground state", "method": {"name": "BEEF-vdW", "program": "VASP 6.6.1", "in_general": "The crystal is relaxed with density functional theory in VASP, a plane-wave PAW code, using BEEF-vdW, a nonlocal van der Waals functional that was trained on molecules, solids and surfaces, with spin. DFT starts from a learned potential's guess (PET-MAD or PET-OMat) where that lies near the starting structure, and from the starting structure too where the guess goes far. A few collinear magnetic orders are tried wherever a moment survives, and the relaxation keeps the starting symmetry unless such an order lowers it. All this is at 0 K, for perfectly ordered crystals, without zero-point energy, spin–orbit coupling or a Hubbard U. VASP gives the energies, forces and stresses, and our own optimiser moves the atoms and the cell, with the stress corrected for the finite cutoff.", "caveats": ["The ground state's runs didn't search the filling of the open d or f shell, so a state of lower energy, perhaps with a gap, may have been missed."]}, "values": {"volume_Å3_per_atom": 11.29, "density_g_per_cm3": 4.28, "formation_energy_eV_per_atom": -1.715, "band_gap_eV": 0.0, "magnetic_order": "antiferromagnetic", "net_spin_moment_μB_per_formula_unit": 0.0, "largest_atomic_spin_moment_μB": 3.37}, "structure": {"cell": {"a": 10.623, "b": 6.059, "c": 4.911}, "sites": [["Fe", "4a", 0, 0, 0], ["Fe", "4c", 0.2188, 0.25, 0.4802], ["Si", "4c", 0.4028, 0.25, 0.9299], ["O", "4c", 0.0471, 0.25, 0.7038], ["O", "4c", 0.4046, 0.25, 0.2621], ["O", "8d", 0.165, 0.5339, 0.2858]], "relaxed_in": "BEEF-vdW", "starting_structure": "a measured one from the Crystallography Open Database", "before_relaxation": {"space_group": "Pnma", "cell": {"a": 10.471, "b": 6.086, "c": 4.818}, "sites": [["Fe", "4a", 0, 0, 0], ["Fe", "4c", 0.22, 0.25, 0.4853], ["Si", "4c", 0.4025, 0.25, 0.9292], ["O", "4c", 0.0471, 0.25, 0.7076], ["O", "4c", 0.4072, 0.25, 0.2687], ["O", "8d", 0.1637, 0.5383, 0.2884]]}}, "measured": ["Measured at 293 K: a = 10.471 Å, b = 6.086 Å and c = 4.818 Å (Smyth, American Mineralogist 60, 1092, 1975; COD 9000469). The relaxed volume is 3.0% larger. In the measured cell, the relaxed fractional coordinates put every atom within 0.05 Å of its measured place."], "notes_on_the_results": {"notes": ["Relaxed Fe₂SiO₄: space group Pnma, 28 atoms in the primitive cell, 11.29 Å³ per atom, 4.28 g/cm³", "Neighbours: Fe1 has 6 O (4 at 2.16 and 2 at 2.25 Å) [FeO₆ octahedron, angles 72 to 108°]. Fe2 has 6 O at 2.05 to 2.34 Å [FeO₆ octahedron, uneven bonds, angles 68 to 114°]. Si has 4 O (1 at 1.63, 2 at 1.65 and 1 at 1.67 Å) [SiO₄ tetrahedron, angles 103 to 116°]. O1 has 1 Si at 1.67 Å and 3 Fe (1 at 2.13 and 2 at 2.16 Å). O2 has 1 Si at 1.63 Å and 3 Fe (2 at 2.16 and 1 at 2.25 Å). O3 has 1 Si at 1.65 Å and 3 Fe (1 at 2.05, 1 at 2.25 and 1 at 2.34 Å). The shortest Fe–Si distance is 2.80 Å, Fe–Fe 3.03 Å and Si–Si 3.73 Å.", "Formation energy: −1.715 eV per atom, from ferromagnetic bcc Fe (space group Im-3m), Si (space group Fd-3m) and O₂ molecules.", "Magnetism: undecided, since the lowest states are too close to rank with confidence. One has a net moment of 2.0 μB per formula unit, and the results here are for another, which is antiferromagnetic, with no net moment. Spins are parallel out to 3.35 Å, and opposed in all of the Fe1–Fe2 pairs at 3.64 Å and in all at 3.77 Å. The spins form alternating (001) layers, 2.5 Å apart. The moments within atomic spheres, whose radii are about 0.4 of each atom's shortest bond and so grow with it, are Fe1 ±3.37, Fe2 ±3.36, O1 ±0.04, O2 ±0.10 μB.", "This is the lowest state found from 33 collinear starts. On the structure relaxed from parallel spins, rougher runs with fewer k-points give the states these energies in meV per Fe, by the share of pairs that are opposed: this order (none of Fe1–Fe1 at 3.05 Å, none of Fe1–Fe2 at 3.37 Å, all at 3.63 Å and all of Fe1–Fe1 at 5.86 Å), −24; none of Fe1–Fe1 at 3.05 Å, half of Fe1–Fe2 at 3.37 Å, half at 3.63 Å and all of Fe1–Fe1 at 5.86 Å, −18.1; none of Fe1–Fe1 at 3.05 Å, half of Fe1–Fe2 at 3.37 Å, half at 3.63 Å and none of Fe1–Fe1 at 5.86 Å, −18.1; all of Fe1–Fe1 at 3.05 Å, half of Fe1–Fe2 at 3.37 Å, half at 3.63 Å and all of Fe1–Fe1 at 5.86 Å, −9.0; parallel, 0. With each relaxed and with the full k-points, this state lies 25 meV per Fe below parallel spins. The list leaves out further states, from −16.1 up.", "Band gap (BEEF-vdW): none, or under 0.05 eV, as the valence and conduction bands touch or nearly do. The density of states at the Fermi level, averaged over about 0.1 eV, is 0.75 per eV per atom."]}, "run_times": {"this_calculation": ["The learned potential PET-OMat, first guess at the structure, which DFT may not use (28 atoms): 15 s on 4 vCPUs (AMD EPYC).", "VASP, BEEF-vdW single point, 37 runs: from 2.5 min (28 atoms, 48 k-points, light settings) to 58 min (28 atoms, 48 k-points, spin-polarised, light settings) on 32 vCPUs, summing to 7.4 h.", "The learned potential PET-OMat, finite-difference Hessian to precondition DFT's relaxation, 3 runs (28 atoms): 6 to 15 s each on 4 vCPUs (AMD EPYC), summing to 32 s.", "VASP, BEEF-vdW relaxation, 3 runs (28 atoms, spin-polarised): from 23 min (64 k-points, 5 steps) to 2.7 h (72 k-points, 6 steps) on 32 vCPUs, summing to 4.9 h.", "VASP, BEEF-vdW single point with band energies (28 atoms, 150 k-points, bands at 124 k-points, spin-polarised): 70 min on 32 vCPUs (AMD EPYC).", "Together these used 429 vCPU-hours."]}}